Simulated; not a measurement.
{"formula": "La7CuBr12", "space_group": "R-3", "property": "orbital make-up of the electronic states", "method": {"name": "r²SCAN+rVV10, with Löwdin's projections of the states", "program": "our DFT code", "known_error": "In our tests on 61 crystals, our DFT code and VASP agreed within 0.05 eV on a centre and 1 point on a share nine times in ten, but another choice of orbitals often changes a share by 10 to 60% of itself, and typically moves a centre by 0.1 eV, or by 0.3 for an early metal's d and 0.7 for a metal's p."}, "notes": ["Our DFT code projects the states on free atoms' orbitals, made orthogonal by Löwdin's method, and our own script averages over energy, so counts and shares are approximate.", "A shell's centre is the mean energy of the middle 80% of its filled states, over all its element's atoms, and its marks are the means around their 10% and 90% points. Its count includes its share of the bonds, so a formally empty shell has one too.", "Energies are from the Fermi level, and states are counted down to −12 eV, or −17 for La 5d and Br 4p. A shell may have gaps between its marks, so its centre is a mean and needn't be a level. Weight in a distant band can pull a mark far out, and the centre too.", "Densities of states are of both spins, and are converged to about 5%, except beside narrow peaks and in dips. Those at the Fermi level are averaged over about 0.1 eV, so beside a steep edge they take in its tail.", "The rest of the states lies in shells that aren't named, such as most elements' outer s, or in no orbital, as between the atoms. Most metals' empty p shells aren't projected on, so their neighbours' counts and shares take in part of that weight.", "The d shell of La is wide enough to take in part of the neighbours' states, so its weight in the filled states and at the Fermi level can be too high.", "The f shell of La is empty in the free atom, so its count is mixed in from other states, and its weight in the filled states and at the Fermi level depends much on the projection.", "These states are calculated without spin–orbit coupling, which would split Br 4p.", "The remaining notes are on the crystal's structure and ground state.", "r²SCAN binds monovalent Cu in halides too weakly against divalent Cu and the metal, by 0.3 to 0.5 eV for each Cu atom in our tests against measurement. So it makes the real CuCl, CuBr and CuI unstable, and halides with less Cu too stable."], "values": {"filled_shells": {"La 5d": {"electrons_per_atom": 1.9, "centre_eV": -2.99, "lower_mark_eV": -6.7, "upper_mark_eV": -0.2}, "La 4f": {"electrons_per_atom": 0.2, "centre_eV": -2.95, "lower_mark_eV": -5.4, "upper_mark_eV": -0.2}, "Cu 3d": {"electrons_per_atom": 9.5, "centre_eV": -3.54, "lower_mark_eV": -3.6, "upper_mark_eV": -3.5}, "Br 4p": {"electrons_per_atom": 5.3, "centre_eV": -5.08, "lower_mark_eV": -5.9, "upper_mark_eV": -4.3}}, "states_at_the_fermi_level_per_eV_per_atom": 0.4, "mean_states_per_eV_per_atom_in_ranges_from_the_fermi_level": {"−1.5 to 0 eV": 0.27, "−0.3 to 0 eV": 0.39, "0 to 0.3 eV": 0.65, "0 to 1.5 eV": 2.13}, "shares_at_the_fermi_level_percent": {"La 5d": 80, "La 4f": 7, "Br 4p": 5, "Cu 3d": 3, "the rest": 5}, "states_at_the_fermi_level_per_eV_per_atom_of_its_element": {"La 5d": 0.91, "La 4f": 0.083, "Cu 3d": 0.25, "Br 4p": 0.032}}, "structure": {"cell": {"a": 15.37, "c": 10.043}, "sites": [["La", "3a", 0, 0, 0], ["La", "18f", 0.0448, 0.1674, 0.3304], ["Cu", "3b", 0, 0, 0.5], ["Br", "18f", 0.0286, 0.5915, 0.1625], ["Br", "18f", 0.0513, 0.1922, 0.8506]], "relaxed_in": "r²SCAN+rVV10", "starting_structure": "a calculated one from the Alexandria database"}, "ground_state": {"method": "r²SCAN+rVV10", "program": "our DFT code", "energy_above_hull_meV_per_atom": 53, "magnetic_order": "none"}, "notes_on_the_results": {"notes": ["Within 1.5 eV of the Fermi level the density of states, per eV and atom and averaged over about 0.1 eV, is highest (10.26) at the upper end of that range. Unaveraged, it is under 0.002, as in a gap or a very light band, from about −2.83 to −0.78 eV."]}, "run_times": {"this_property": ["Our DFT code, r²SCAN+rVV10 single point with density of states (20 atoms, 5×5×5 k-mesh, 8×8×8 k-mesh for the density of states): 2.5 min on 16 vCPUs (Intel Xeon)."]}}